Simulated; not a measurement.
{"material": "amorphous SiO₂/largely crystalline HfO₂ with an oxide layer of 75% Yb and 25% Ta", "family": "dipole layers between amorphous silica and largely crystalline hafnia", "design": {"dopant": "Yb", "codopant": "Ta", "share": 25}, "added_cations_1e14_per_cm2": {"Ta": 1.81, "Yb": 5.44}, "method": "Learned potentials made this structure. NEP89 quenched the two films, and PET-MAD relaxed them, and then, with every mass set to 25 u, melted the middle of the stack at 5000 K, held it at 3200 K for 4.5 ps, cooled it to 1400 K in 9 ps and then to 100 K, and relaxed it. r²SCAN in VASP at 420 eV (PAW, Γ point, dipole correction) then relaxed it for up to 12 steps, towards 0.12 eV/Å. Atoms tagged 0 stayed where the potentials put them, and those tagged 2 moved as one body. A threshold shift is the vacuum step of a blank, which is the same stack with a layer of HfO₂, less this stack's. The learned potential is poor for open 4f shells, so it melted Lu in place of Yb, and only the DFT relaxation tells the two apart. There Yb is trivalent, with its 4f electrons held in the core, so their levels are left out of the gap. Our DFT code has no PAW file of Eu, Gd or Yb with 4f in the core, so VASP calculated these cells. The undoped ones are our DFT code's.", "check_against_measurements": "This method missed its check: for six elements, differences between mean shifts were 0.32 V off, where 0.25 was allowed and predicting no change gives 0.44. That supports a large change's direction, and not its size. The other quantities are unchecked. No measured shift was compared for Yb.", "limits": "There is no silicon channel, gate metal or fixed charge, and the layer was put at the interface by hand. The potentials have no explicit long-range electrostatics. PET-MAD's energies favour large dipoles more than r²SCAN's do, so it probably exaggerates differences between layers. The slab's free faces can set its gap. The melt's height is fixed by an assumed volume for each oxide, which the added thickness mostly repeats.", "note": "This is one small glass. Its step scatters from glass to glass by 0.6 to 1.2 V, depending on the layer, so only the mean of many is a prediction. A state's shares are of its weight inside VASP's PAW spheres, and another division would give other shares.", "zero_of_the_shifts": "The blank only adds HfO₂ to HfO₂, which should shift nothing, yet its vacuum step lies 0.26 ± 0.05 V from that of the stack with no layer, for an unknown cause. So the zero of these shifts is unsure by about that much, and those from the blank were mostly more negative than the measured ones.", "threshold_shift_of_all_cells_V": {"mean": 0.003, "standard_error": 0.075, "cells": 128, "mean_from_the_stack_with_no_layer": 0.268}, "r2SCAN": {"vacuum_step_hafnia_less_silica_eV": 0.265, "slab_gap_eV": 2.088, "highest_filled_state_shares": {"Si": 0.0, "O": 0.92, "Hf": 0.04, "Yb": 0.03, "Ta": 0.0}, "lowest_empty_state_shares": {"Si": 0.51, "O": 0.49, "Hf": 0.0, "Yb": 0.0, "Ta": 0.0}, "threshold_shift_V": -1.531, "largest_force_left_eV_per_angstrom": 0.185, "dopants": {"Ta": {"effective_coordination_number": 5.05, "oxygen_bond_angstrom": 1.943, "share_of_its_oxygens_on_Si": 0.0, "share_of_its_oxygens_on_Hf": 0.82}, "Yb": {"effective_coordination_number": 5.15, "oxygen_bond_angstrom": 2.169, "share_of_its_oxygens_on_Si": 0.41, "share_of_its_oxygens_on_Hf": 0.67}}, "Si_O_Si_bridges": 42, "oxygens_on_one_Si": 11, "O_O_bonds": 0}, "structure_from_the_learned_potentials": {"cell_angstrom": [10.5, 10.5, 29.0], "elements": "Si O Si O O O O O O Si O O Si O O O Si O O O Si O O O Si O O O O O Si O Si Si Si Si Si Si O O O O O Si Si O O O Si O O Si O Si Si O O Si O Si O O O O Si O O O O O Si O O O O Hf O O O O Hf O O Hf O Hf Hf O O O O O Hf O Hf O Hf O Hf Hf Hf O Hf O Hf O Hf O Hf O O Hf O O Hf O Hf O O O O O O Hf Hf Hf Hf O O O O Hf O O O O O O O O O Hf O O Yb Yb O O Yb O O O Yb O O O Yb Ta O O Yb O O O O Ta", "tags": "1101011001111011100000001111101011110001110010010010100110011011100100011222211212221212111121121112121222112221121122111211122112222222111122121111111111111111111111", "positions_angstrom": [[9.471, 1.592, 15.878], [10.114, 0.268, 15.219], [9.562, 9.841, 6.325], [0.161, 6.88, 11.173], [8.583, 8.67, 5.717], [1.249, 2.644, 12.752], [3.627, 1.097, 12.502], [3.155, 3.699, 7.88], [9.185, 4.072, 5.62], [4.097, 5.214, 11.246], [3.179, 0.027, 10.036], [10.446, 9.475, 11.766], [7.535, 8.433, 9.533], [2.905, 9.26, 7.612], [3.947, 8.113, 9.587], [7.772, 2.043, 10.284], [2.768, 9.166, 9.229], [1.441, 1.63, 7.315], [7.373, 2.01, 5.799], [2.531, 6.176, 7.33], [7.741, 3.559, 6.251], [5.068, 5.57, 7.609], [2.299, 7.861, 5.389], [6.284, 1.317, 8.071], [4.197, 0.279, 11.302], [1.526, 2.941, 9.729], [9.1, 8.235, 9.796], [4.163, 6.746, 11.793], [4.294, 4.405, 17.018], [8.574, 0.166, 7.342], [6.902, 5.25, 12.347], [7.752, 3.458, 7.907], [4.869, 7.921, 10.908], [7.195, 2.353, 8.878], [7.037, 0.631, 10.983], [7.917, 3.743, 14.883], [7.122, 0.737, 6.814], [2.515, 6.272, 5.712], [0.587, 4.054, 7.335], [4.816, 9.306, 11.75], [5.512, 1.125, 10.792], [3.672, 5.428, 9.714], [2.121, 0.061, 5.411], [1.067, 1.28, 5.746], [9.857, 5.667, 11.857], [4.037, 5.784, 5.235], [10.129, 0.573, 5.412], [1.28, 8.676, 9.623], [3.575, 5.255, 8.164], [0.416, 9.106, 6.836], [7.646, 0.342, 12.391], [7.108, 8.424, 6.416], [0.147, 4.379, 11.288], [5.492, 5.781, 6.049], [1.964, 9.177, 6.286], [8.278, 5.417, 11.459], [6.884, 3.561, 16.112], [1.657, 3.068, 8.052], [7.347, 8.009, 7.975], [1.479, 3.465, 11.34], [7.173, 4.123, 13.508], [6.373, 9.893, 6.256], [2.504, 0.27, 15.195], [5.619, 4.638, 11.463], [0.014, 8.384, 10.616], [0.985, 2.749, 5.037], [1.237, 5.369, 5.164], [7.259, 9.998, 9.847], [6.233, 7.219, 5.783], [6.572, 4.59, 5.723], [0.334, 4.105, 5.735], [6.402, 7.619, 10.39], [8.996, 4.802, 15.473], [2.318, 8.091, 22.142], [0.555, 3.158, 23.957], [4.067, 6.977, 22.429], [5.813, 5.571, 21.943], [5.426, 9.751, 14.884], [3.938, 1.548, 20.254], [7.571, 0.351, 23.894], [5.77, 0.233, 19.725], [4.063, 3.162, 23.955], [0.562, 0.349, 23.9], [4.061, 1.726, 22.431], [9.702, 6.19, 18.108], [0.567, 6.975, 22.435], [9.359, 5.235, 19.827], [7.559, 3.16, 23.953], [5.06, 9.887, 17.851], [8.168, 1.395, 16.785], [1.835, 9.084, 18.84], [2.909, 4.242, 11.758], [9.31, 4.31, 23.53], [4.266, 1.764, 16.214], [5.705, 5.693, 19.847], [2.306, 0.314, 21.945], [9.086, 0.071, 19.789], [6.745, 4.562, 18.567], [7.401, 2.724, 18.047], [2.309, 4.309, 23.53], [2.434, 0.23, 19.922], [5.811, 2.842, 22.135], [0.531, 2.592, 18.586], [4.06, 5.601, 23.897], [0.557, 1.724, 22.428], [4.073, 8.41, 23.957], [9.507, 6.847, 15.419], [0.611, 6.6, 20.256], [5.812, 4.311, 23.524], [7.567, 8.41, 23.955], [5.818, 8.094, 22.134], [3.867, 8.185, 18.532], [0.635, 1.337, 20.322], [9.31, 5.57, 21.95], [2.352, 5.208, 19.786], [4.159, 4.24, 19.709], [9.32, 9.562, 23.526], [9.321, 8.092, 22.142], [10.154, 0.666, 18.156], [2.332, 6.572, 18.142], [9.167, 3.46, 18.752], [0.572, 8.407, 23.963], [3.905, 6.769, 20.308], [3.876, 2.773, 18.082], [2.936, 5.589, 16.106], [7.562, 1.726, 22.424], [5.82, 9.559, 23.525], [7.625, 1.603, 20.138], [4.102, 9.472, 20.099], [5.814, 0.318, 21.943], [7.558, 5.603, 23.902], [7.567, 6.977, 22.43], [4.064, 0.351, 23.899], [2.308, 2.838, 22.145], [9.316, 0.317, 21.939], [2.303, 5.566, 21.947], [2.318, 1.256, 18.128], [5.684, 1.863, 18.46], [4.578, 6.547, 15.466], [3.102, 8.838, 16.692], [0.561, 5.599, 23.907], [2.318, 9.56, 23.531], [9.864, 8.752, 19.488], [9.309, 2.844, 22.137], [9.316, 10.047, 13.348], [1.144, 10.157, 16.733], [0.626, 4.091, 20.113], [10.038, 5.8, 13.454], [2.929, 2.049, 14.138], [8.71, 8.277, 14.208], [8.907, 2.461, 14.549], [0.193, 2.573, 16.396], [0.442, 4.115, 14.597], [6.526, 6.628, 13.014], [2.072, 3.857, 18.128], [0.946, 5.945, 15.65], [6.44, 7.913, 14.57], [4.238, 10.341, 16.121], [0.049, 8.254, 16.703], [2.564, 4.029, 14.907], [6.094, 5.561, 16.702], [7.562, 6.929, 16.044], [5.42, 6.927, 18.268], [7.623, 6.335, 20.344], [7.362, 9.622, 19.59], [0.416, 7.625, 18.511]]}, "structure_after_r2SCAN": {"cell_angstrom": [10.5, 10.5, 29.0], "elements": "Si O Si O O O O O O Si O O Si O O O Si O O O Si O O O Si O O O O O Si O Si Si Si Si Si Si O O O O O Si Si O O O Si O O Si O Si Si O O Si O Si O O O O Si O O O O O Si O O O O Hf O O O O Hf O O Hf O Hf Hf O O O O O Hf O Hf O Hf O Hf Hf Hf O Hf O Hf O Hf O Hf O O Hf O O Hf O Hf O O O O O O Hf Hf Hf Hf O O O O Hf O O O O O O O O O Hf O O Yb Yb O O Yb O O O Yb O O O Yb Ta O O Yb O O O O Ta", "tags": "1101011001111011100000001111101011110001110010010010100110011011100100011222211212221212111121121112121222112221121122111211122112222222111122121111111111111111111111", "positions_angstrom": [[9.3, 1.4, 15.837], [9.971, 0.087, 15.185], [9.562, 9.841, 6.325], [0.092, 6.822, 11.174], [8.583, 8.67, 5.717], [1.173, 2.526, 12.678], [3.591, 0.977, 12.519], [3.155, 3.699, 7.88], [9.185, 4.072, 5.62], [4.068, 5.125, 11.21], [3.158, -0.07, 10.06], [10.473, 9.438, 11.712], [7.542, 8.41, 9.532], [2.905, 9.26, 7.612], [3.979, 8.045, 9.551], [7.733, 2.014, 10.296], [2.776, 9.084, 9.227], [1.441, 1.63, 7.315], [7.373, 2.01, 5.799], [2.531, 6.176, 7.33], [7.741, 3.559, 6.251], [5.068, 5.57, 7.609], [2.299, 7.861, 5.389], [6.284, 1.317, 8.071], [4.183, 0.183, 11.317], [1.529, 2.871, 9.698], [9.111, 8.215, 9.758], [4.169, 6.656, 11.764], [4.069, 4.23, 16.904], [8.574, 0.166, 7.342], [6.886, 5.069, 12.211], [7.752, 3.458, 7.907], [4.883, 7.834, 10.888], [7.175, 2.365, 8.892], [7.006, 0.588, 10.97], [7.771, 3.534, 14.755], [7.122, 0.737, 6.814], [2.515, 6.272, 5.712], [0.587, 4.054, 7.335], [4.823, 9.213, 11.738], [5.473, 1.057, 10.79], [3.576, 5.415, 9.709], [2.121, 0.061, 5.411], [1.067, 1.28, 5.746], [9.798, 5.56, 11.775], [4.037, 5.784, 5.235], [10.129, 0.573, 5.412], [1.3, 8.548, 9.598], [3.575, 5.255, 8.164], [0.416, 9.106, 6.836], [7.603, 0.234, 12.367], [7.108, 8.424, 6.416], [0.167, 4.328, 11.204], [5.492, 5.781, 6.049], [1.964, 9.177, 6.286], [8.245, 5.263, 11.3], [6.691, 3.369, 15.945], [1.657, 3.068, 8.052], [7.347, 8.009, 7.975], [1.462, 3.374, 11.312], [7.114, 3.887, 13.321], [6.373, 9.893, 6.256], [2.303, 0.071, 15.083], [5.598, 4.531, 11.285], [0.02, 8.317, 10.59], [0.985, 2.749, 5.037], [1.237, 5.369, 5.164], [7.251, 9.976, 9.816], [6.233, 7.219, 5.783], [6.572, 4.59, 5.723], [0.334, 4.105, 5.735], [6.425, 7.572, 10.382], [8.818, 4.62, 15.352], [2.074, 7.786, 21.976], [0.311, 2.852, 23.792], [3.823, 6.672, 22.263], [5.568, 5.266, 21.777], [5.246, 9.56, 14.763], [3.714, 1.286, 20.122], [7.327, 0.046, 23.728], [5.554, -0.002, 19.57], [3.819, 2.856, 23.79], [0.317, 0.044, 23.734], [3.816, 1.421, 22.265], [9.481, 5.953, 17.975], [0.323, 6.669, 22.27], [9.125, 4.981, 19.676], [7.315, 2.855, 23.787], [4.844, 9.663, 17.72], [7.943, 1.201, 16.668], [1.628, 8.846, 18.7], [2.905, 4.129, 11.731], [9.065, 4.005, 23.365], [4.061, 1.566, 16.079], [5.469, 5.451, 19.693], [2.061, 0.009, 21.78], [8.858, -0.173, 19.614], [6.502, 4.33, 18.412], [7.156, 2.509, 17.924], [2.065, 4.004, 23.365], [2.22, -0.016, 19.776], [5.567, 2.537, 21.97], [0.308, 2.365, 18.482], [3.815, 5.296, 23.731], [0.313, 1.419, 22.263], [3.829, 8.104, 23.791], [9.338, 6.66, 15.32], [0.387, 6.342, 20.114], [5.568, 4.006, 23.359], [7.322, 8.105, 23.789], [5.573, 7.789, 21.968], [3.647, 7.943, 18.402], [0.4, 1.069, 20.164], [9.066, 5.265, 21.784], [2.125, 4.957, 19.651], [3.938, 4.006, 19.555], [9.076, 9.257, 23.36], [9.076, 7.787, 21.976], [9.937, 0.451, 17.983], [2.126, 6.336, 18.008], [8.926, 3.206, 18.642], [0.328, 8.102, 23.797], [3.668, 6.514, 20.155], [3.656, 2.569, 17.95], [2.767, 5.448, 15.977], [7.318, 1.421, 22.259], [5.576, 9.254, 23.36], [7.38, 1.344, 19.995], [3.881, 9.233, 19.943], [5.57, 0.012, 21.777], [7.314, 5.298, 23.737], [7.323, 6.672, 22.264], [3.819, 0.046, 23.733], [2.064, 2.533, 21.98], [9.071, 0.012, 21.773], [2.059, 5.261, 21.781], [2.117, 1.013, 17.991], [5.45, 1.647, 18.331], [4.417, 6.356, 15.304], [2.908, 8.59, 16.547], [0.317, 5.294, 23.742], [2.074, 9.255, 23.365], [9.663, 8.534, 19.38], [9.065, 2.539, 21.971], [9.273, 9.924, 13.297], [0.974, 9.926, 16.64], [0.381, 3.856, 19.98], [9.88, 5.635, 13.376], [2.823, 1.896, 14.134], [8.601, 8.131, 14.099], [8.782, 2.255, 14.467], [0.001, 2.416, 16.332], [0.275, 3.942, 14.524], [6.517, 6.419, 12.933], [1.862, 3.598, 18.053], [0.763, 5.766, 15.558], [6.356, 7.773, 14.429], [4.041, 10.114, 16.001], [-0.165, 8.051, 16.595], [2.379, 3.876, 14.821], [5.901, 5.37, 16.552], [7.39, 6.754, 15.914], [5.199, 6.704, 18.129], [7.386, 6.065, 20.191], [7.143, 9.401, 19.365], [0.204, 7.386, 18.394]]}, "run_times": ["melt and quench of 2 cells with the learned potential PET-MAD, 64 runs (166 atoms): 2,061 to 5,567 s each on 4 vCPUs (AMD EPYC, Intel Xeon).", "r²SCAN relaxation in VASP, 128 runs (166 atoms): 935 to 7,889 s each on 16 vCPUs (AMD EPYC, Intel Xeon).", "HSE06 single point in VASP, 4 runs (166 atoms): 1,552 to 1,945 s each on 16 vCPUs (AMD EPYC)."]}